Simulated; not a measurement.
{"formula": "Bi3(TeO6)(BO3)", "space_group": "P6_3", "property": "Seebeck coefficient against doping and temperature", "of": {"carriers": "holes"}, "method": {"name": "Boltzmann equation at a constant relaxation time, on r²SCAN's bands with spin–orbit coupling", "program": "The DFT code and BoltzTraP2 26.3.1", "known_error": "In our only tests with gaps over 1 eV in r²SCAN, on three oxides and TiCoSb, whose gaps reach 2.2 eV, it fell short of all 14 measured coefficients, typically by a third."}, "notes": ["BoltzTraP2 interpolated the bands from 108 k-points that symmetry leaves distinct, and misses further points near the edges by about 3 meV.", "Each mass is that of one parabolic band with as many holes and the same conductivity or Seebeck coefficient.", "The values without an axis are for grains of all orientations side by side.", "While one sign of carrier conducts, the coefficient depends on how the relaxation time changes with energy, and not on its length. The second set of values has scattering in proportion to the density of states, which in doped crystals missed measurements by more, nearly always falling short, and sometimes had the wrong sign.", "Doping only moves the Fermi level in the static crystal's bands, which is crude at 10²¹ per cm³. Phonon drag and polarons are left out, and whether the crystal can be so doped or so heated isn't calculated.", "The remaining notes are on the crystal's structure and ground state.", "With spin–orbit coupling a gap in r²SCAN is usually too narrow, so it needn't be nearer the real one than the gap without."], "caution": "Some of these results are doubtful; see the notes after them.", "structure": {"cell": {"a": 8.798, "c": 5.87}, "sites": [["Bi", "6c", 0.0491, 0.3466, 0], ["B", "2a", 0, 0, 0.1851], ["Te", "2b", "1/3", "2/3", 0.5275], ["O", "6c", 0.079, 0.1799, 0.6798], ["O", "6c", 0.1249, 0.5842, 0.7161], ["O", "6c", 0.2141, 0.7538, 0.3395]], "relaxed_in": "r²SCAN", "starting_structure": "a measured one from the Crystallography Open Database"}, "values": {"net_doping_per_cm3": [1e+18, 1e+19, 1e+20, 1e+21], "seebeck_coefficient_microvolt_per_K": {"300 K": [577, 380, 200, 77], "600 K": [706, 508, 314, 144], "900 K": [773, 574, 378, 192]}, "seebeck_coefficient_with_scattering_by_density_of_states_microvolt_per_K": {"300 K": [486, 290, 113, -24], "600 K": [611, 413, 218, 49], "900 K": [687, 488, 292, 113]}, "seebeck_coefficient_by_axis_microvolt_per_K": {"a": {"300 K": [558, 361, 176, 49], "600 K": [682, 484, 290, 126], "900 K": [752, 554, 357, 174]}, "c": {"300 K": [590, 394, 216, 88], "600 K": [719, 521, 327, 151], "900 K": [782, 584, 387, 199]}}, "conductivity_over_relaxation_time_1e18_per_ohm_m_s": {"300 K": [0.022, 0.22, 2.0, 11], "600 K": [0.011, 0.11, 1.1, 7.9], "900 K": [0.0073, 0.073, 0.72, 6.0]}, "conductivity_over_relaxation_time_by_axis_1e18_per_ohm_m_s": {"a": {"300 K": [0.014, 0.14, 1.2, 4.9], "600 K": [0.0059, 0.059, 0.55, 3.5], "900 K": [0.0034, 0.034, 0.33, 2.6]}, "c": {"300 K": [0.039, 0.38, 3.6, 25], "600 K": [0.022, 0.22, 2.1, 17], "900 K": [0.015, 0.15, 1.5, 13]}}, "fermi_level_below_the_valence_band_top_eV": {"300 K": [-0.1, -0.04, 0.03, 0.12], "600 K": [-0.3, -0.18, -0.06, 0.08], "900 K": [-0.52, -0.34, -0.16, 0.03]}, "conductivity_mass_in_electron_masses": {"300 K": [1.3, 1.3, 1.4, 2.5], "600 K": [2.5, 2.5, 2.6, 3.6], "900 K": [3.8, 3.8, 3.9, 4.7]}, "seebeck_mass_in_electron_masses": {"300 K": [1.9, 1.9, 2.1, 2.7], "600 K": [2.6, 2.6, 2.7, 2.9], "900 K": [2.9, 2.9, 2.9, 3.0]}, "highest_power_factor_over_relaxation_time_1e10_W_per_m_K2_s": {"300 K": 9.2, "600 K": 17, "900 K": 22}, "doping_at_that_power_factor_per_cm3": {"300 K": 3e+20, "600 K": 6e+20, "900 K": 1e+21}, "seebeck_coefficient_at_that_power_factor_microvolt_per_K": {"300 K": 133, "600 K": 174, "900 K": 192}, "gap_of_these_bands_eV": 2.88}, "ground_state": {"method": "r²SCAN", "program": "dft", "energy_above_hull_meV_per_atom": 0, "magnetic_order": "none"}, "notes_on_the_results": {"notes": ["The bands have a gap of 2.88 eV, against a gap of 3.33 eV without spin–orbit coupling.", "Within 0.3 eV of their top, the valence bands have maxima at a point near k = (0, 0, 0.17) (2 valleys), at a point near k = (0.33, 0.33, 0.15) (4 valleys, 0.11 eV lower), at L (one valley, 0.17 eV lower), at a point near k = (0, 0, 0.2) (2 valleys, in one spin–orbit branch, 0.18 eV lower) and further off at other points. Here k is in the reciprocal axes of the conventional cell. Valleys with a barrier of under 15 meV between them count as one. Where the coupling parts the spins, a valley that is named for a point may lie beside it.", "The highest power factor is sought among the dopings of 10¹⁷ to 10²¹ per cm³ that give the coefficient the carriers' own sign, and leave the Fermi level within 0.5 eV of the gap. At 900 K it is still rising at one of those limits.", "The remaining notes are on the crystal's structure and ground state.", "Without spin–orbit coupling, a wide gap in r²SCAN of an oxide of Bi is typically within about 10% of the measured edge of absorption."]}, "run_times": {"this_property": ["r²SCAN+SOC single point with band energies, 3 runs (28 atoms, 36 k-points): from 63 s (bands at 20 k-points) to 2.1 min (bands at 91 k-points) on 16 vCPUs (Intel Xeon), summing to 5.2 min.", "BoltzTraP2, band interpolation and Boltzmann transport (28 atoms, 30 bands, 108 irreducible k-points): 5 s on 4 vCPUs (AMD EPYC).", "BoltzTraP2, band interpolation and search for valleys (28 atoms, 30 bands, 108 irreducible k-points): 2 s on 4 vCPUs (AMD EPYC).", "Together these used 83 vCPU-minutes."]}}